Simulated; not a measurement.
{"formula": "TaNb2Pd8", "space_group": "C2/m", "property": "Bader charges", "method": {"name": "r²SCAN, with Bader's analysis of the density", "program": "our DFT code", "known_error": "In our tests on over 100 crystals, our DFT code's and VASP's mean charges of an element differed by 0.01 e in the median, and by about 0.3 e at most, in perchlorates, where our DFT code's match a calculation with all the electrons."}, "notes": ["Sites are numbered by element in the order of the structure's list, and are given only where an element's atoms differ by 0.05 e or more.", "A Bader charge is not an oxidation state: in a salt it's usually smaller, and in an alloy it also counts how the atoms share the space.", "Our own script averages the atoms' charges, and gives any maximum of the density on a bond between two like atoms of a non-metal or metalloid to those atoms.", "Electrons between the atoms, as in an electride, count as an atom's unless the density has a maximum there.", "The values leave out spin–orbit coupling."], "values": {"mean_charges_e": {"Ta": 1.59, "Nb": 1.4, "Pd": -0.55}, "charges_of_unlike_sites_e": {"Pd1": -0.61, "Pd2": -0.52, "Pd3": -0.63, "Pd4": -0.44}, "mean_basin_volumes_Å3": {"Ta": 13.2, "Nb": 13.1, "Pd": 16.4}}, "structure": {"cell": {"a": 14.19, "b": 3.953, "c": 6.404, "beta": 108.13}, "sites": [["Ta", "2a", 0, 0, 0], ["Nb", "4i", 0.2819, 0, 0.3476], ["Pd", "4i", 0.0981, 0, 0.4454], ["Pd", "4i", 0.1796, 0, 0.9109], ["Pd", "4i", 0.3589, 0, 0.8106], ["Pd", "4i", 0.4582, 0, 0.2637]], "relaxed_in": "r²SCAN", "starting_structure": "a calculated one from the Alexandria database"}, "ground_state": {"method": "r²SCAN", "program": "our DFT code", "energy_above_hull_meV_per_atom": 77, "magnetic_order": "none"}, "run_times": {"this_property": ["Our DFT code, r²SCAN single point with Bader charges (11 atoms, 560 k-points): 22 s on 16 vCPUs (Intel Xeon)."]}}